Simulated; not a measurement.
{"formula": "Ti5Si2Sb", "space_group": "I4/mcm", "property": "electric field gradients and quadrupole couplings", "method": {"name": "r²SCAN", "program": "dft", "known_error": "In our tests on 74 crystals, 83 quadrupole couplings of various elements lay typically 10% from the measured ones, and within 25% four times in five, though small ones can be far off."}, "notes": ["The gradients are for atoms at rest. Vzz is the tensor's principal value of largest size. A coupling is the size of eQVzz/h, for the isotope's tabulated quadrupole moment Q (Stone, IAEA, INDC(NDS)-0833, 2021). A site's number counts its element's sites in the structure's order.", "Spin–orbit coupling is left out, which can move the gradients at and beside Sb. In our tests it moved some heavy elements' by next to nothing, and Bi's in Bi₂Se₃ by over half."], "caution": "Some of these results are doubtful; see the notes after them.", "structure": {"cell": {"a": 6.607, "c": 12.061}, "sites": [["Ti", "4c", 0, 0, 0], ["Ti", "16l", 0.1642, 0.6642, 0.1417], ["Si", "8h", 0.3686, 0.8686, 0], ["Sb", "4a", 0, 0, 0.25]], "relaxed_in": "r²SCAN", "starting_structure": "a calculated one from the Alexandria database"}, "values": {"sites": {"Ti1": {"Vzz_1e21_V_per_m2": 4.68, "asymmetry": 0.0, "isotope": "49Ti", "quadrupole_coupling_size_MHz": 28.0, "highest_NQR_line_MHz": 5.99}, "Ti2": {"Vzz_1e21_V_per_m2": -1.48, "asymmetry": 0.35, "isotope": "49Ti", "quadrupole_coupling_size_MHz": 8.86, "highest_NQR_line_MHz": 1.88}, "Si": {"Vzz_1e21_V_per_m2": 2.45, "asymmetry": 0.17}, "Sb": {"Vzz_1e21_V_per_m2": 7.77, "asymmetry": 0.0, "Vzz_axis": "along c (towards a neighbouring Ti)", "isotope": "121Sb", "quadrupole_coupling_size_MHz": 102, "highest_NQR_line_MHz": 30.6}}}, "ground_state": {"method": "r²SCAN", "program": "dft", "energy_above_hull_meV_per_atom": 6, "magnetic_order": "none"}, "notes_on_the_results": {"notes": ["By Löwdin's projections, Sb's p orbital along the axis of Vzz holds 1.26 electrons, and the two across it 1.30 each on average. These counts move charge from anions to cations, so they compare only between sites with like neighbours, and to about 0.03 electron. In our tests an imbalance of under 0.2 electron followed the gradient poorly.", "At Ti1, Ti2 and Si, a coarser mesh of k-points may change the gradient by up to a quarter, or by 0.04 × 10²¹ V/m² where it is small."]}, "run_times": {"this_property": ["r²SCAN single point with electric field gradients (16 atoms, 800 k-points): 11 s on 16 vCPUs (AMD EPYC).", "r²SCAN single point with electric field gradients (16 atoms, 392 k-points): 22 s on 4 vCPUs (AMD EPYC).", "r²SCAN single point (16 atoms, 392 k-points): 36 s on 4 vCPUs (AMD EPYC).", "Together these used 6.8 vCPU-minutes."]}}